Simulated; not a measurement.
{"formula": "Ti3MoN4", "space_group": "Pm-3m", "property": "barrier to an atom's migration", "of": {"atom": "N", "mechanism": "interstitial", "path": "the easiest"}, "method": {"name": "a search for hops in the learned potential PET-MAD, which gave no path to be calculated in r²SCAN", "program": "UPET 0.3.1 and ASE 3.30", "known_error": "For self-interstitials in our tests, plain r²SCAN was within 0.06 eV of the measured barrier in four pure metals, and 0.8 eV above it in platinum."}, "notes": ["Within one search, any second potential only recalculates the energies, with no atom moved, and its figures aren't given here."], "structure": {"cell": {"a": 4.254}, "sites": [["Ti", "3c", 0, 0.5, 0.5], ["Mo", "1a", 0, 0, 0], ["N", "1b", 0.5, 0.5, 0.5], ["N", "3d", 0.5, 0, 0]], "relaxed_in": "r²SCAN", "starting_structure": "an ordered model of a disordered alloy, made by putting other elements into a structure from the Materials Project or the Crystallography Open Database and relaxing it with the learned potential PET-OMat"}, "values": {"barrier_eV": null}, "ground_state": {"method": "r²SCAN", "program": "dft", "energy_above_hull_meV_per_atom": 95, "magnetic_order": "none"}, "notes_on_the_results": {"notes": ["No barrier is given, since the perfect crystal is unstable in the learned potential PET-MAD: relaxed from small random shifts, its atoms end up to 0.2 Å from their sites, and its energy falls by 15 meV per atom, which is too far for the search to follow hops between those sites. That rests on structures that the potential relaxed and DFT didn't."]}, "run_times": {"this_property": ["The learned potential PET-MAD, relaxations and nudged elastic bands for an interstitial's hops, unfinished (65 atoms): 20 s on 16 vCPUs (Intel Xeon)."]}}